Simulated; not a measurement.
{"formula": "FeSi4P4", "space_group": "P1", "property": "band gap under pressure", "method": {"name": "r²SCAN, from cells of slightly less and more volume with the shape and atoms relaxed, at 0 K", "program": "dft", "known_error": "In our tests of r²SCAN on nine mostly stiff crystals without moments, the gap's dE/d ln V was on average 1.0 eV from the measured one and its dE/dP 7 meV per GPa, though a soft crystal's error per GPa can be many times that."}, "notes": ["The remaining notes are on the crystal's structure and ground state.", "The gap in r²SCAN is typically 20 to 30% too narrow, by our tests."], "caution": "Some of these results are doubtful; see the notes after them.", "structure": {"cell": {"a": 4.873, "b": 5.545, "c": 6.06, "alpha": 85.34, "beta": 68.37, "gamma": 70.38}, "sites": [["Fe", "1a", 0, 0, 0], ["Si", "1a", 0.2385, 0.3382, 0.4311], ["Si", "1a", 0.3459, 0.5999, 0.8853], ["Si", "1a", 0.681, 0.7771, 0.2165], ["Si", "1a", 0.8474, 0.9715, 0.6973], ["P", "1a", 0.1568, 0.0113, 0.3091], ["P", "1a", 0.3296, 0.2194, 0.7687], ["P", "1a", 0.6341, 0.3998, 0.1177], ["P", "1a", 0.7638, 0.6423, 0.5646]], "relaxed_in": "r²SCAN", "starting_structure": "a calculated one from the Materials Project"}, "values": {"gap_slope_with_pressure_meV_per_GPa": 4.2, "gap_slope_with_log_volume_eV": -0.5, "least_direct_gap_slope_with_log_volume_eV": -0.11, "hydrostatic_bulk_modulus_GPa": 120}, "ground_state": {"method": "r²SCAN", "program": "dft", "energy_above_hull_meV_per_atom": 0, "band_gap_eV": 1.29, "magnetic_order": "none"}, "notes_on_the_results": {"notes": ["With 2% less and more volume (steps of 0.02 in ln V), and the shape and atoms relaxed, the pressure changes by +2.51 and −2.29 GPa, which is a bulk modulus of 120 GPa. Each 1% of volume changes a by 0.33%, b by 0.34% and c by 0.33%, and the angles too.", "The r²SCAN gap changes by +10 meV when squeezed and by −10 meV when stretched, so dE/d ln V is −0.50 eV and dE/dP is 4.2 meV per GPa.", "The least direct gap changes by +1 meV when squeezed and by −3 meV when stretched, so its dE/d ln V is −0.11 eV and its dE/dP is 0.9 meV per GPa. The two sides differ, so that slope is rough.", "A slope of under 1 eV in the volume is within the method's error, so even its sign is unsure."]}, "run_times": {"this_property": ["r²SCAN relaxation in a fixed cell, 9 runs (9 atoms, 280 k-points): from 17 s (2 steps) to 55 s (5 steps) on 16 vCPUs (AMD EPYC), summing to 5.2 min.", "r²SCAN single point with band energies, 3 runs (9 atoms, 75 k-points, bands at 107 k-points): 13 to 14 s each on 4 vCPUs (AMD EPYC), summing to 41 s.", "Together these used 86 vCPU-minutes."]}}